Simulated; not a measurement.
{"formula": "La5Gd3O12", "space_group": "P1", "property": "electric field gradients and quadrupole couplings", "method": {"name": "r²SCAN", "program": "dft", "known_error": "In our tests on 74 crystals, none a known magnet or with a U, 83 quadrupole couplings lay typically 10% from the measured ones, but small ones can be far off, and in four salts with nearly degenerate d orbitals Fe's Mössbauer splittings were mostly 1.6 to 3 times too large."}, "notes": ["The gradients are for atoms at rest. Vzz is the tensor's principal value of largest size. A coupling is the size of eQVzz/h, for the isotope's tabulated quadrupole moment Q (Stone, IAEA, INDC(NDS)-0833, 2021). A site's number counts its element's sites in the structure's order.", "Spin–orbit coupling is left out, which can move the gradients at and beside Gd. In our tests it moved some heavy elements' by next to nothing, and Bi's in Bi₂Se₃ by over half.", "The gradients are those of the magnetic state, whose order, uneven filling of the orbitals or slight distortion can give a site a gradient or an asymmetry that the structure's symmetry forbids. Where it makes a site's atoms differ, the largest is given. An NQR line leaves out the hyperfine field of that order, which would split it.", "The remaining notes are on the crystal's structure and ground state.", "The gap in r²SCAN is typically 20 to 30% too narrow, by our tests.", "r²SCAN can choose the wrong magnetic order, or give one to a crystal that really has none."], "caution": "Some of these results are doubtful; see the notes after them.", "structure": {"cell": {"a": 9.636, "b": 9.663, "c": 9.665, "alpha": 109.42, "beta": 109.34, "gamma": 109.43}, "sites": [["La", "1a", 0, 0, 0], ["La", "1a", 0.0011, 0.5035, 0.5103], ["La", "1a", 0.2249, 0.7523, 0.9771], ["La", "1a", 0.2512, 0.47, 0.2298], ["La", "1a", 0.4983, 0.4943, 0.0012], ["La", "1a", 0.5083, 0.0131, 0.5176], ["La", "1a", 0.7235, 0.7509, 0.4815], ["La", "1a", 0.7535, 0.0331, 0.2878], ["La", "1a", 0.7743, 0.25, 0.0316], ["La", "1a", 0.9771, 0.7293, 0.2574], ["Gd", "1a", 0.0337, 0.2824, 0.7562], ["Gd", "1a", 0.253, 0.9751, 0.7284], ["Gd", "1a", 0.2839, 0.2553, 0.5397], ["Gd", "1a", 0.4691, 0.221, 0.2594], ["Gd", "1a", 0.5277, 0.7785, 0.7553], ["Gd", "1a", 0.7481, 0.531, 0.7828], ["O", "1a", 0.0074, 0.7678, 0.036], ["O", "1a", 0.0354, 0.5123, 0.275], ["O", "1a", 0.038, 0.2647, 0.5016], ["O", "1a", 0.2299, 0.2359, 0.2793], ["O", "1a", 0.2362, 0.9858, 0.4755], ["O", "1a", 0.2543, 0.0233, 0.9809], ["O", "1a", 0.2531, 0.2258, 0.7697], ["O", "1a", 0.2676, 0.5336, 0.0121], ["O", "1a", 0.2748, 0.7352, 0.7477], ["O", "1a", 0.4633, 0.7354, 0.4875], ["O", "1a", 0.4729, 0.9697, 0.2443], ["O", "1a", 0.4844, 0.5283, 0.7579], ["O", "1a", 0.5117, 0.4659, 0.2493], ["O", "1a", 0.5194, 0.0343, 0.7762], ["O", "1a", 0.5408, 0.2814, 0.5357], ["O", "1a", 0.7252, 0.2722, 0.267], ["O", "1a", 0.7308, 0.4627, 0.9826], ["O", "1a", 0.7402, 0.767, 0.2363], ["O", "1a", 0.75, 0.9827, 0.0246], ["O", "1a", 0.7629, 0.7518, 0.7376], ["O", "1a", 0.78, 0.0372, 0.5543], ["O", "1a", 0.9544, 0.4812, 0.7371], ["O", "1a", 0.9855, 0.7556, 0.5299], ["O", "1a", 0.9888, 0.2316, 0.9602]], "relaxed_in": "r²SCAN", "starting_structure": "a guess, made by putting other elements into another crystal's structure, and relaxing or resizing it with learned potentials"}, "values": {"sites": {"La1": {"Vzz_1e21_V_per_m2": 25.5, "asymmetry": 0.13, "Vzz_axis": "at 68° to its shortest bond (to O)", "isotope": "139La", "quadrupole_coupling_size_MHz": 127, "highest_NQR_line_MHz": 27.2}, "La2": {"Vzz_1e21_V_per_m2": 24.0, "asymmetry": 0.12, "Vzz_axis": "along a", "isotope": "139La", "quadrupole_coupling_size_MHz": 120, "highest_NQR_line_MHz": 25.6}, "La3": {"Vzz_1e21_V_per_m2": -12.5, "asymmetry": 0.07, "Vzz_axis": "at 79° to its shortest bond (to O)", "isotope": "139La", "quadrupole_coupling_size_MHz": 62.2, "highest_NQR_line_MHz": 13.3}, "La4": {"Vzz_1e21_V_per_m2": -11.7, "asymmetry": 0.6, "Vzz_axis": "at 38° to its shortest bond (to O)", "isotope": "139La", "quadrupole_coupling_size_MHz": 58.5, "highest_NQR_line_MHz": 12.1}, "La5": {"Vzz_1e21_V_per_m2": 25.5, "asymmetry": 0.16, "Vzz_axis": "along b", "isotope": "139La", "quadrupole_coupling_size_MHz": 127, "highest_NQR_line_MHz": 27.1}, "La6": {"Vzz_1e21_V_per_m2": 26.8, "asymmetry": 0.16, "Vzz_axis": "at 68° to its shortest bond (to O)", "isotope": "139La", "quadrupole_coupling_size_MHz": 133, "highest_NQR_line_MHz": 28.5}, "La7": {"Vzz_1e21_V_per_m2": -14.1, "asymmetry": 0.33, "Vzz_axis": "at 41° to its shortest bond (to O)", "isotope": "139La", "quadrupole_coupling_size_MHz": 70.4, "highest_NQR_line_MHz": 14.9}, "La8": {"Vzz_1e21_V_per_m2": -11.6, "asymmetry": 0.66, "Vzz_axis": "at 43° to its shortest bond (to O)", "isotope": "139La", "quadrupole_coupling_size_MHz": 57.7, "highest_NQR_line_MHz": 11.8}, "La9": {"Vzz_1e21_V_per_m2": -14.6, "asymmetry": 0.34, "Vzz_axis": "at 40° to its shortest bond (to O)", "isotope": "139La", "quadrupole_coupling_size_MHz": 72.9, "highest_NQR_line_MHz": 15.4}, "La10": {"Vzz_1e21_V_per_m2": -13.2, "asymmetry": 0.2, "Vzz_axis": "at 40° to its shortest bond (to O)", "isotope": "139La", "quadrupole_coupling_size_MHz": 65.8, "highest_NQR_line_MHz": 14.0}, "Gd1": {"Vzz_1e21_V_per_m2": -10.9, "asymmetry": 0.23, "isotope": "155Gd", "quadrupole_coupling_size_MHz": 336, "highest_NQR_line_MHz": 169}, "Gd2": {"Vzz_1e21_V_per_m2": -7.8, "asymmetry": 0.39, "isotope": "155Gd", "quadrupole_coupling_size_MHz": 240, "highest_NQR_line_MHz": 123}, "Gd3": {"Vzz_1e21_V_per_m2": -12.0, "asymmetry": 0.15, "isotope": "155Gd", "quadrupole_coupling_size_MHz": 367, "highest_NQR_line_MHz": 184}, "Gd4": {"Vzz_1e21_V_per_m2": -10.5, "asymmetry": 0.24, "isotope": "155Gd", "quadrupole_coupling_size_MHz": 321, "highest_NQR_line_MHz": 162}, "Gd5": {"Vzz_1e21_V_per_m2": -12.4, "asymmetry": 0.04, "isotope": "155Gd", "quadrupole_coupling_size_MHz": 381, "highest_NQR_line_MHz": 191}, "Gd6": {"Vzz_1e21_V_per_m2": -8.46, "asymmetry": 0.55, "isotope": "155Gd", "quadrupole_coupling_size_MHz": 260, "highest_NQR_line_MHz": 136}, "O1": {"Vzz_1e21_V_per_m2": -1.17, "asymmetry": 0.15, "isotope": "17O", "quadrupole_coupling_size_MHz": 0.727, "highest_NQR_line_MHz": 0.217}, "O2": {"Vzz_1e21_V_per_m2": -0.95, "asymmetry": 0.97, "isotope": "17O", "quadrupole_coupling_size_MHz": 0.588, "highest_NQR_line_MHz": 0.156}, "O3": {"Vzz_1e21_V_per_m2": -1.15, "asymmetry": 0.24, "isotope": "17O", "quadrupole_coupling_size_MHz": 0.711, "highest_NQR_line_MHz": 0.211}, "O4": {"Vzz_1e21_V_per_m2": -1.11, "asymmetry": 0.52, "isotope": "17O", "quadrupole_coupling_size_MHz": 0.684, "highest_NQR_line_MHz": 0.196}, "O5": {"Vzz_1e21_V_per_m2": -1.26, "asymmetry": 0.4, "isotope": "17O", "quadrupole_coupling_size_MHz": 0.782, "highest_NQR_line_MHz": 0.228}, "O6": {"Vzz_1e21_V_per_m2": -1.2, "asymmetry": 0.81, "isotope": "17O", "quadrupole_coupling_size_MHz": 0.743, "highest_NQR_line_MHz": 0.203}, "O7": {"Vzz_1e21_V_per_m2": -1.53, "asymmetry": 0.45, "isotope": "17O", "quadrupole_coupling_size_MHz": 0.945, "highest_NQR_line_MHz": 0.273}, "O8": {"Vzz_1e21_V_per_m2": -1.34, "asymmetry": 0.16, "isotope": "17O", "quadrupole_coupling_size_MHz": 0.827, "highest_NQR_line_MHz": 0.247}, "O9": {"Vzz_1e21_V_per_m2": -1.08, "asymmetry": 0.47, "isotope": "17O", "quadrupole_coupling_size_MHz": 0.668, "highest_NQR_line_MHz": 0.193}, "O10": {"Vzz_1e21_V_per_m2": 1.26, "asymmetry": 0.8, "isotope": "17O", "quadrupole_coupling_size_MHz": 0.78, "highest_NQR_line_MHz": 0.213}, "O11": {"Vzz_1e21_V_per_m2": -1.34, "asymmetry": 0.14, "isotope": "17O", "quadrupole_coupling_size_MHz": 0.831, "highest_NQR_line_MHz": 0.248}, "O12": {"Vzz_1e21_V_per_m2": -1.23, "asymmetry": 0.27, "isotope": "17O", "quadrupole_coupling_size_MHz": 0.762, "highest_NQR_line_MHz": 0.226}, "O13": {"Vzz_1e21_V_per_m2": -1.02, "asymmetry": 0.69, "isotope": "17O", "quadrupole_coupling_size_MHz": 0.629, "highest_NQR_line_MHz": 0.175}, "O14": {"Vzz_1e21_V_per_m2": -1.47, "asymmetry": 0.65, "isotope": "17O", "quadrupole_coupling_size_MHz": 0.909, "highest_NQR_line_MHz": 0.255}, "O15": {"Vzz_1e21_V_per_m2": -1.26, "asymmetry": 0.75, "isotope": "17O", "quadrupole_coupling_size_MHz": 0.782, "highest_NQR_line_MHz": 0.216}, "O16": {"Vzz_1e21_V_per_m2": -1.15, "asymmetry": 0.66, "isotope": "17O", "quadrupole_coupling_size_MHz": 0.715, "highest_NQR_line_MHz": 0.2}, "O17": {"Vzz_1e21_V_per_m2": -1.27, "asymmetry": 0.36, "isotope": "17O", "quadrupole_coupling_size_MHz": 0.784, "highest_NQR_line_MHz": 0.23}, "O18": {"Vzz_1e21_V_per_m2": 1.01, "asymmetry": 0.89, "isotope": "17O", "quadrupole_coupling_size_MHz": 0.624, "highest_NQR_line_MHz": 0.168}, "O19": {"Vzz_1e21_V_per_m2": 1.25, "asymmetry": 0.85, "isotope": "17O", "quadrupole_coupling_size_MHz": 0.771, "highest_NQR_line_MHz": 0.209}, "O20": {"Vzz_1e21_V_per_m2": -1.44, "asymmetry": 0.52, "isotope": "17O", "quadrupole_coupling_size_MHz": 0.893, "highest_NQR_line_MHz": 0.255}, "O21": {"Vzz_1e21_V_per_m2": -1.05, "asymmetry": 0.6, "isotope": "17O", "quadrupole_coupling_size_MHz": 0.647, "highest_NQR_line_MHz": 0.183}, "O22": {"Vzz_1e21_V_per_m2": -1.4, "asymmetry": 0.6, "isotope": "17O", "quadrupole_coupling_size_MHz": 0.864, "highest_NQR_line_MHz": 0.244}, "O23": {"Vzz_1e21_V_per_m2": -1.23, "asymmetry": 0.32, "isotope": "17O", "quadrupole_coupling_size_MHz": 0.763, "highest_NQR_line_MHz": 0.225}, "O24": {"Vzz_1e21_V_per_m2": -1.23, "asymmetry": 0.62, "isotope": "17O", "quadrupole_coupling_size_MHz": 0.761, "highest_NQR_line_MHz": 0.214}}}, "ground_state": {"method": "r²SCAN", "program": "dft", "energy_above_hull_meV_per_atom": 14, "magnetic_order": "ferrimagnetic", "kind_of_order_is_decided_in_this_method": false}, "notes_on_the_results": {"notes": ["The gradient at Gd1, Gd2, Gd3, Gd4, Gd5 and Gd6 is less sure than the known error says: in our tests on three metals, Gd's was 0.4 to 1.6 times the measured one.", "Where the asymmetry is near 1, Vzz's sign and axis say little.", "The remaining notes are on the crystal's structure and ground state.", "The magnetic order is undecided, since the lowest states are too close to rank with confidence.", "The gap depends on the order: in r²SCAN and on the same k-points, another state, with opposed spins and no net moment, has a gap that is 0.06 eV wider."]}, "run_times": {"this_property": ["r²SCAN single point with electric field gradients (40 atoms, 4×4×4 k-mesh, spin-polarised): 6.2 min on 16 vCPUs (Intel Xeon)."]}}